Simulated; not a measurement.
{"formula": "CuWO4", "space_group": "P-1", "property": "relaxed structure and ground state", "method": {"name": "r²SCANh", "program": "dft", "in_general": "The crystal is relaxed with density functional theory in a plane-wave PAW code, using r²SCANh, a hybrid of r²SCAN with a tenth of exact exchange, with spin. DFT starts from a learned potential's guess (PET-MAD or PET-OMat) where that lies near the starting structure, and from the starting structure too where the guess goes far. A few collinear magnetic orders are tried wherever a moment survives, and the relaxation keeps the starting symmetry unless such an order lowers it. All this is at 0 K, for perfectly ordered crystals, without zero-point energy, spin–orbit coupling, a Hubbard U or long-range dispersion forces. Here r²SCAN relaxes each crystal first and searches its magnetic orders. r²SCANh then relaxes it again on a coarser k-mesh, and its energy is corrected to the usual mesh by the change that r²SCAN shows between the two. That leaves an error of about 2 meV per atom in an insulator, and up to 20 in a metal. Where both functionals give a crystal no moments and a gap of over 0.15 eV, and r²SCAN shows that the coarser mesh displaces its structure, that is corrected in the same way."}, "structure": {"cell": {"a": 4.718, "b": 4.862, "c": 5.859, "alpha": 87.98, "beta": 82.02, "gamma": 87.05}, "sites": [["Cu", "2i", 0.006, 0.2466, 0.3436], ["W", "2i", 0.4775, 0.2553, 0.8274], ["O", "2i", 0.2348, 0.9026, 0.3801], ["O", "2i", 0.25, 0.429, 0.6494], ["O", "2i", 0.2843, 0.949, 0.9103], ["O", "2i", 0.2864, 0.4292, 0.1204]], "relaxed_in": "r²SCANh", "starting_structure": "a measured one from the Crystallography Open Database", "before_relaxation": {"space_group": "P-1", "cell": {"a": 4.71, "b": 4.885, "c": 5.845, "alpha": 88.35, "beta": 82.8, "gamma": 87.49}, "sites": [["Cu", "2i", 0.0065, 0.2445, 0.3392], ["W", "2i", 0.4775, 0.2553, 0.8271], ["O", "2i", 0.2365, 0.9015, 0.3802], ["O", "2i", 0.2527, 0.4255, 0.6433], ["O", "2i", 0.2825, 0.9465, 0.909], ["O", "2i", 0.2845, 0.4271, 0.1222]]}}, "values": {"volume_Å3_per_atom": 11.07, "density_g_per_cm3": 7.78, "formation_energy_eV_per_atom": -1.804, "band_gap_eV": 2.74, "least_direct_gap_eV": 2.8, "magnetic_order": "antiferromagnetic", "net_spin_moment_μB_per_formula_unit": 0.0, "largest_atomic_spin_moment_μB": 0.74}, "measured": ["Measured at an unlisted temperature: a = 4.710 Å, b = 4.885 Å, c = 5.845 Å, α = 88.35°, β = 82.80° and γ = 87.49° (Schofield et al., Acta Crystallographica B, 1997; COD 2101692). The relaxed volume is 0.3% smaller. In the measured cell, the relaxed fractional coordinates put every atom within 0.04 Å of its measured place."], "notes_on_the_results": {"notes": ["Relaxed CuWO₄: space group P-1, 12 atoms in the primitive cell, 11.07 Å³ per atom, 7.78 g/cm³", "Neighbours: Cu has 6 O (4 at 1.93 to 1.98 and 2 at 2.41 to 2.47 Å) [CuO₆ octahedron, uneven bonds, angles 80 to 101°]. W has 6 O at 1.76 to 2.21 Å [WO₆ octahedron, uneven bonds, angles 74 to 104°]. O1 has 1 W at 1.85 Å and 2 Cu at 1.96 and 1.98 Å. O2 has 1 W at 1.76 Å and 2 Cu at 1.93 and 2.47 Å. O3 has 2 W at 1.80 and 2.21 Å and 1 Cu at 2.41 Å. O4 has 1 Cu at 1.95 Å and 2 W at 2.00 and 2.02 Å. The shortest Cu–Cu distance is 2.96 Å, W–W 3.16 Å and Cu–W 3.43 Å.", "Formation energy: −1.804 eV per atom, from fcc Cu (space group Fm-3m), bcc W (space group Im-3m) and O₂ molecules.", "Magnetism: antiferromagnetic, with no net moment. Spins are parallel out to 4.65 Å, and opposed in all of the Cu–Cu pairs at 4.72 Å and in none at 4.77 Å. The spins form alternating (100) layers, 4.7 Å apart. The moments within atomic spheres, whose radii are about 0.4 of each atom's shortest bond and so grow with it, are Cu ±0.74, O1 ±0.10, O2 ±0.04, O4 ±0.04 μB. r²SCAN searched the magnetic orders from 17 collinear starts, and its best with opposed spins was then relaxed in r²SCANh, as were parallel spins. In r²SCANh it lies 8.4 meV per Cu below them. In r²SCAN itself, the best order with opposed spins lies 15.1 meV per Cu below parallel spins.", "r²SCAN had relaxed the crystal to 11.13 Å³ per atom.", "Band gap (r²SCANh): 2.74 eV, indirect. The least direct gap is 2.80 eV. That is in the zone of the magnetic cell, which is twice as large as the crystal's primitive cell and folds its bands. On this structure r²SCAN's gap is 1.27 eV, and its least direct gap is 1.29 eV."]}, "run_times": {"this_calculation": ["r²SCAN single point, 6 runs (12 atoms): from 6 s (48 k-points, spin-polarised) to 33 s (96 k-points, spin-polarised, light settings) on 4 vCPUs, summing to 97 s.", "r²SCAN single point, 23 runs (spin-polarised): from 6 s (24 atoms, 48 k-points, light settings) to 22 s (24 atoms, 160 k-points) on 16 vCPUs, summing to 4.6 min.", "r²SCAN relaxation, 3 runs (spin-polarised): from 12 s (24 atoms, 36 k-points, 6 steps) to 40 s (24 atoms, 160 k-points, 6 steps) on 16 vCPUs (AMD EPYC), summing to 69 s.", "r²SCANh single point, 2 runs (spin-polarised): 29 s (12 atoms, 48 k-points) and 48 s (24 atoms, 24 k-points) on 16 vCPUs (Intel Xeon).", "PBEsol+U single point, 4 runs (spin-polarised): from 5 s (12 atoms, 3×3×3 k-mesh) to 7 s (24 atoms, 12 k-points) on 4 vCPUs (AMD EPYC), summing to 23 s.", "PBEsol+U search for the lowest filling of the orbitals, 2 runs (spin-polarised, light settings): 6 s (24 atoms, 12 k-points) and 10 s (12 atoms, 3×3×3 k-mesh) on 4 vCPUs (AMD EPYC).", "r²SCANh single point, 2 runs (spin-polarised): 1.7 min (12 atoms, 48 k-points) and 5.7 min (24 atoms, 24 k-points) on 16 vCPUs.", "r²SCANh relaxation, 2 runs (spin-polarised, 6 steps): 1.9 min (12 atoms, 48 k-points) and 2.2 min (24 atoms, 24 k-points) on 16 vCPUs (Intel Xeon).", "r²SCAN single point with band energies, 2 runs (24 atoms, 150 k-points, spin-polarised): 23 s (bands at 45 k-points) and 55 s (bands at 156 k-points) on 16 vCPUs (AMD EPYC).", "r²SCANh single point with band energies (24 atoms, 32 k-points, bands at 2 k-points, spin-polarised): 99 s on 16 vCPUs (Intel Xeon).", "Together these used 5.9 vCPU-hours."]}}